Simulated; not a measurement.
{"formula": "Sc3Ru2Ga4", "space_group": "C2/m", "property": "electric field gradients and quadrupole couplings", "method": {"name": "r²SCAN", "program": "dft", "known_error": "In our tests on 74 crystals, 83 quadrupole couplings of various elements lay typically 10% from the measured ones, and within 25% four times in five, though small ones can be far off."}, "notes": ["The gradients are for atoms at rest. Vzz is the tensor's principal value of largest size. A coupling is the size of eQVzz/h, for the isotope's tabulated quadrupole moment Q (Stone, IAEA, INDC(NDS)-0833, 2021). A site's number counts its element's sites in the structure's order."], "caution": "Some of these results are doubtful; see the notes after them.", "structure": {"cell": {"a": 10.195, "b": 4.322, "c": 8.1, "beta": 121.27}, "sites": [["Sc", "2a", 0, 0, 0], ["Sc", "4i", 0.3379, 0, 0.3275], ["Ru", "4i", 0.3669, 0, 0.6908], ["Ga", "4i", 0.0753, 0, 0.4059], ["Ga", "4i", 0.3168, 0, 0.9706]], "relaxed_in": "r²SCAN", "starting_structure": "a calculated one from the Alexandria database"}, "values": {"sites": {"Sc1": {"Vzz_1e21_V_per_m2": 4.91, "asymmetry": 0.15, "isotope": "45Sc", "quadrupole_coupling_size_MHz": 26.1, "highest_NQR_line_MHz": 5.58}, "Sc2": {"Vzz_1e21_V_per_m2": -1.99, "asymmetry": 0.72, "isotope": "45Sc", "quadrupole_coupling_size_MHz": 10.6, "highest_NQR_line_MHz": 2.14}, "Ru": {"Vzz_1e21_V_per_m2": 9.72, "asymmetry": 0.46, "isotope": "101Ru", "quadrupole_coupling_size_MHz": 108, "highest_NQR_line_MHz": 31.2}, "Ga1": {"Vzz_1e21_V_per_m2": -8.57, "asymmetry": 0.71, "Vzz_axis": "along b", "isotope": "69Ga", "quadrupole_coupling_size_MHz": 35.4, "highest_NQR_line_MHz": 19.1}, "Ga2": {"Vzz_1e21_V_per_m2": 6.73, "asymmetry": 0.99, "isotope": "69Ga", "quadrupole_coupling_size_MHz": 27.8, "highest_NQR_line_MHz": 16.0}}}, "ground_state": {"method": "r²SCAN", "program": "dft", "energy_above_hull_meV_per_atom": 40, "magnetic_order": "none"}, "notes_on_the_results": {"notes": ["By Löwdin's projections, Ga1's p orbital along the axis of Vzz holds 0.90 electrons, and the two across it 0.76 each on average; Ga2's p orbital along the axis of Vzz holds 0.73 electrons, and the two across it 0.85 each on average. These counts move charge from anions to cations, so they compare only between sites with like neighbours, and to about 0.03 electron. In our tests an imbalance of under 0.2 electron followed the gradient poorly.", "At Sc1, Sc2 and Ru, a coarser mesh of k-points may change the gradient by up to a quarter, or by 0.04 × 10²¹ V/m² where it is small.", "Where the asymmetry is near 1, Vzz's sign and axis say little."]}, "run_times": {"this_property": ["r²SCAN single point with electric field gradients, 2 runs (9 atoms): 18 s (1,344 k-points) and 37 s (2,688 k-points) on 16 vCPUs (AMD EPYC).", "r²SCAN single point (9 atoms, 576 k-points): 20 s on 16 vCPUs (AMD EPYC).", "Together these used 20 vCPU-minutes."]}}